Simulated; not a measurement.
{"formula": "LiZnP", "space_group": "F-43m", "property": "relaxed structure and ground state", "method": {"name": "MS2", "program": "VASP 6.6.1", "in_general": "The crystal is relaxed with density functional theory in VASP, a plane-wave PAW code, using MS2, a meta-GGA functional, with spin. DFT starts from a learned potential's guess (PET-MAD or PET-OMat) where that lies near the starting structure, and from the starting structure too where the guess goes far. A few collinear magnetic orders are tried wherever a moment survives, and the relaxation keeps the starting symmetry unless such an order lowers it. All this is at 0 K, for perfectly ordered crystals, without zero-point energy, spin–orbit coupling, a Hubbard U or long-range dispersion forces. VASP gives the energies, forces and stresses, and our own optimiser moves the atoms and the cell, with the stress corrected for the finite cutoff. In our tests, runs on one structure settled in states up to 0.17 eV per atom apart, and volumes were up to 8% too small."}, "structure": {"cell": {"a": 5.685}, "sites": [["Li", "4a", 0, 0, 0], ["Zn", "4b", 0.5, 0.5, 0.5], ["P", "4c", 0.25, 0.25, 0.25]], "relaxed_in": "MS2", "starting_structure": "a measured one from the Crystallography Open Database", "before_relaxation": {"space_group": "F-43m", "cell": {"a": 5.779}, "sites": [["Li", "4a", 0, 0, 0], ["Zn", "4b", 0.5, 0.5, 0.5], ["P", "4c", 0.25, 0.25, 0.25]]}}, "values": {"volume_Å3_per_atom": 15.32, "density_g_per_cm3": 3.73, "formation_energy_eV_per_atom": -0.535, "band_gap_eV": 1.47, "least_direct_gap_eV": 2.08, "magnetic_order": "none"}, "measured": ["Measured at an unlisted temperature: a = 5.779 Å (Monatshefte für Chemie 80, 734, 1949; COD 1538772). The relaxed volume is 4.8% smaller."], "notes_on_the_results": {"notes": ["Relaxed LiZnP: space group F-43m, 3 atoms in the primitive cell, 15.32 Å³ per atom, 3.73 g/cm³", "Neighbours: Li has 4 P at 2.46 Å and 6 Zn at 2.84 Å [LiP₄ tetrahedron]. Zn has 4 P at 2.46 Å and 6 Li at 2.84 Å [ZnP₄ tetrahedron]. P has 4 Li at 2.46 Å and 4 Zn at 2.46 Å [PLi₄Zn₄ cube].", "Formation energy: −0.535 eV per atom, from bcc Li (space group Im-3m), hcp Zn (space group P6_3/mmc) and black P (space group Cmce; measured enthalpies usually start from red P or else from white P, which lies higher).", "Magnetism: no moments survive from a start with parallel spins.", "Band gap (MS2): 1.47 eV, indirect, from Γ to X. The least direct gap is 2.08 eV, at Γ."]}, "run_times": {"this_calculation": ["VASP, MS2 single point, 2 runs (3 atoms): 40 s (432 k-points) and 54 s (5×5×5 k-mesh, spin-polarised, light settings) on 4 vCPUs (AMD EPYC).", "The learned potential PET-OMat, finite-difference Hessian to precondition DFT's relaxation (3 atoms): 10 s on 4 vCPUs (AMD EPYC).", "VASP, MS2 relaxation (3 atoms, 5×5×5 k-mesh, 3 steps): 1.7 min on 4 vCPUs (AMD EPYC).", "VASP, MS2 single point with band energies (3 atoms, 6×6×6 k-mesh, bands at 56 k-points): 1.7 min on 4 vCPUs (AMD EPYC).", "Together these used 20 vCPU-minutes."]}}